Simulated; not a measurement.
{"material": "IrGa on Si(110)", "family": "metallic compounds on silicon and germanium", "design": {"semiconductor": "Si", "face": "(110)", "contact": "IrGa"}, "name": "IrGa on Si(110)", "semiconductor": "Si", "semiconductor_face": "(110)", "contact": "IrGa", "contact_structure": "relaxed from COD 1523837", "contact_space_group": "Pm-3m", "spin": "none, so any magnetic order is left out", "terminating_element": null, "segregated_element": null, "method": "Periodic cells of alternating semiconductor and contact, each with two interfaces and its own orientation of the contact, which takes the strain. The learned potential PET-MAD chose each cell's endings and arrangement. Our DFT code then relaxed all but the semiconductor's middle in r²SCAN (PAW, 480 eV). A barrier joins r²SCAN's Fermi level to the bulk's HSE06 band edges through the electrostatic potential in that middle, with spin–orbit coupling in the valence edge. It and the interface energy are means of the cell's two interfaces. The interface energy is against the bulk semiconductor and the strained contact, whose strain energy is the learned potential's, at the chemical potentials given, which are in the middle of any range that is left free, and against the pure element for any added atoms. That with no reservoir has each cell at the potentials that favour it least, of those that the two crystals allow. A relaxation has settled once its forces are under 0.12 eV/Å and the next step promises under 0.03 eV, or once they are under 0.35 eV/Å and two steps have gained under 0.03 eV.", "check_against_measurements": {"summary": "This method failed its comparison with measurements on such contacts. Against published barriers of 12 compound contacts on Si and Ge, half of them sputtered nitrides and most with one reading, it was 0.30 eV off (root mean square). The difference between two contacts was 0.36 eV off, which is worse than the 0.26 eV of predicting none, and had the right sign in only 7 of 18 pairs that differ by 0.2 eV or more. Three of the nitrides, including the worst miss, had an amorphous layer at the interface, which the calculation lacks, but it fails without them too. SiGe and interface energies are unchecked. So these values are this method's, and aren't known to be a real contact's.", "properties": {}}, "notes": ["every interface is clean and at 0 K; the search lets the outer 3 to 4 Å of each crystal mix, which for a reactive metal can take up most or all of the contact, as that may be only 11 Å thick", "the search is short and can miss the lowest arrangement, and the barriers have no image lowering or band bending", "the k-mesh is shifted to leave out the zone's centre, so states at a band's very edge aren't sampled; a negative barrier means that the Fermi level lies in the band, and its size is rough", "VASP supplied the band edges' small steps from the k-mesh to the true extrema, and the spin–orbit shift"], "caution": "Some of these results are doubtful; see the notes after them.", "electron_barrier_eV": 0.58, "hole_barrier_eV": 0.54, "hse06_band_gap_eV": 1.12, "interface_energy_J_per_m2": -0.2, "interface_energy_with_no_reservoir_J_per_m2": 0.23, "values_are": "means over the cells", "cells_without_a_result": 0, "barrier_standard_error_eV": 0.08, "barrier_standard_error_is": "from the 0.14 eV by which such a contact's cells usually scatter", "chemical_potentials_against_the_elements_eV": {"Si": 0.0, "Ir": -0.43, "Ga": -0.43}, "cells": [{"contact_face": "(100)", "contact_strains_percent": [3.8, -2.1], "area_angstrom2": 83.7, "formula": "Ga36Ir48Si105", "electron_barrier_eV": 0.6, "hole_barrier_eV": 0.52, "interface_energy_J_per_m2": -0.43, "depth_of_the_deepest_atom_whose_bonding_differs_from_the_bulks_angstrom": 4.1, "k_mesh": [4, 2, 1], "largest_force_eV_per_angstrom": 0.118, "relaxation_settled": true, "thickest_mixed_layer_angstrom": 3.8, "contact_atoms": 84, "contact_atoms_over_3.6_angstrom_from_the_semiconductors": 41, "structure_from_the_learned_potential": {"lattice_angstrom": [[3.846, 5.44, 0.0], [-11.539, 5.44, 0.0], [-4.8, 0.725, 39.037]], "species": ["Ir", "Ir", "Ir", "Ir", "Ir", "Ir", "Ir", "Ir", "Ir", "Ga", "Ga", "Ga", "Ga", "Ga", "Ga", "Ga", "Ga", "Ga", "Ir", "Ir", "Ir", "Ir", "Ir", "Si", "Si", "Si", "Si", "Si", "Si", "Si", "Ir", "Ir", "Ir", "Si", "Si", "Ir", "Ir", "Si", "Si", "Si", "Si", "Si", "Si", "Si", "Si", "Si", "Si", "Si", "Si", "Si", "Si", "Si", "Si", "Si", "Si", "Si", "Si", "Si", "Si", "Si", "Si", "Si", "Si", "Si", "Si", "Si", "Si", "Si", "Si", "Si", "Si", "Si", "Si", "Si", "Si", "Si", "Si", "Si", "Si", "Si", "Si", "Si", "Si", "Si", "Si", "Si", "Si", "Si", "Si", "Si", "Si", "Si", "Si", "Si", "Si", "Si", "Si", "Si", "Si", "Si", "Si", "Si", "Si", "Si", "Si", "Si", "Si", "Si", "Si", "Si", "Si", "Si", "Si", "Si", "Si", "Si", "Si", "Si", "Si", "Si", "Si", "Si", "Ir", "Ir", "Si", "Ir", "Ir", "Si", "Si", "Ir", "Si", "Ir", "Si", "Si", "Ir", "Si", "Si", "Si", "Ir", "Ir", "Ir", "Ir", "Si", "Ir", "Ga", "Si", "Ir", "Ga", "Ga", "Ga", "Ga", "Ga", "Ga", "Ga", "Ga", "Ir", "Ir", "Ir", "Ir", "Ir", "Ir", "Ir", "Ga", "Ga", "Ga", "Ga", "Ga", "Ga", "Ga", "Ga", "Ga", "Ir", "Ir", "Ir", "Ir", "Ir", "Ir", "Ir", "Ir", "Ir", "Ga", "Ga", "Ga", "Ga", "Ga", "Ga", "Ga", "Ga", "Ga"], "cartesian_positions_angstrom": [[-5.68, 4.423, -16.86], [0.65, 6.308, -16.783], [-5.258, 7.548, -16.871], [-8.701, 5.033, -16.752], [-2.296, 6.887, -16.776], [-2.735, 3.85, -16.739], [-0.181, 0.2, -16.646], [0.255, 3.179, -16.662], [-8.251, 8.129, -16.48], [-6.924, 6.303, -15.388], [-1.034, 5.008, -15.312], [-3.928, 5.697, -15.324], [-3.619, 8.683, -15.297], [-1.419, 1.99, -15.212], [-4.446, 2.716, -15.164], [-10.063, 6.812, -15.088], [1.942, 4.4, -15.069], [-6.554, 9.385, -15.024], [-5.733, 4.666, -13.922], [0.619, 6.278, -13.856], [-2.394, 7.352, -13.322], [-8.773, 8.069, -13.258], [-9.582, 5.307, -13.046], [-4.584, 6.529, -12.872], [-7.341, 6.251, -12.799], [-1.2, 5.394, -12.576], [-2.521, 2.639, -12.48], [1.358, 4.456, -12.424], [-7.687, 3.728, -12.288], [-7.654, 9.773, -12.021], [-3.435, 4.67, -11.925], [-5.931, 8.157, -11.88], [-1.103, 0.931, -11.741], [1.174, 1.914, -11.686], [-5.203, 2.973, -11.422], [-0.524, 3.631, -11.284], [-6.051, 5.18, -11.197], [-5.583, 7.142, -9.769], [-3.696, 5.602, -9.734], [-7.654, 10.758, -9.686], [-0.061, 5.292, -9.64], [-1.962, 1.201, -9.58], [-9.59, 6.68, -9.579], [-1.731, 6.955, -9.561], [-7.568, 5.525, -9.478], [-3.787, 4.201, -7.769], [-1.951, 2.709, -7.753], [1.88, 2.658, -7.702], [-7.752, 9.452, -7.728], [-5.765, 8.194, -7.682], [-0.022, 4.03, -7.674], [-7.652, 4.103, -7.634], [-5.689, 2.82, -7.643], [-5.75, 6.801, -5.776], [-1.886, 6.831, -5.77], [-9.634, 6.781, -5.76], [-1.943, 1.363, -5.796], [-7.688, 5.463, -5.734], [-3.805, 5.466, -5.78], [-11.566, 5.422, -5.804], [-0.004, 5.424, -5.766], [-7.693, 4.08, -3.846], [-3.846, 4.08, -3.846], [-7.693, 9.519, -3.846], [0.0, 4.08, -3.846], [-5.77, 8.159, -3.846], [-5.77, 2.72, -3.846], [-9.616, 8.159, -3.846], [-1.923, 2.72, -3.846], [-5.77, 6.8, -1.923], [-1.923, 6.8, -1.923], [-9.616, 6.8, -1.923], [-1.923, 1.36, -1.923], [-7.693, 5.44, -1.923], [-3.846, 5.44, -1.923], [-11.539, 5.44, -1.923], [0.0, 5.44, -1.923], [-7.693, 4.08, 0.0], [-3.846, 4.08, 0.0], [-7.693, 9.519, 0.0], [0.0, 4.08, 0.0], [-5.77, 8.159, 0.0], [-5.77, 2.72, 0.0], [-9.616, 8.159, 0.0], [-1.923, 2.72, 0.0], [-5.77, 6.8, 1.923], [-1.923, 6.8, 1.923], [-9.616, 6.8, 1.923], [-1.923, 1.36, 1.923], [-7.693, 5.44, 1.923], [-3.846, 5.44, 1.923], [-11.539, 5.44, 1.923], [0.0, 5.44, 1.923], [-7.693, 4.08, 3.846], [-3.846, 4.08, 3.846], [-7.693, 9.519, 3.846], [0.0, 4.08, 3.846], [-5.77, 8.159, 3.846], [-5.77, 2.72, 3.846], [-9.616, 8.159, 3.846], [-1.923, 2.72, 3.846], [-5.824, 6.721, 5.764], [-1.906, 6.834, 5.844], [-9.592, 6.844, 5.789], [-1.922, 1.381, 5.783], [-7.76, 5.381, 5.79], [-3.832, 5.472, 5.737], [-11.51, 5.514, 5.669], [0.01, 5.459, 5.783], [-7.598, 9.518, 7.486], [-7.855, 3.911, 7.649], [0.017, 4.081, 7.694], [-3.794, 4.101, 7.624], [-9.541, 8.193, 7.747], [-1.941, 8.268, 7.822], [-1.901, 2.67, 7.766], [-5.822, 7.863, 7.82], [-11.272, 5.753, 9.178], [-3.988, 5.56, 9.512], [0.15, 5.452, 9.679], [-7.935, 4.847, 9.787], [-1.905, 6.695, 9.793], [-9.237, 7.055, 9.812], [-1.765, 1.525, 9.863], [-7.374, 8.504, 9.861], [-5.708, 3.626, 10.3], [-6.132, 6.493, 9.914], [0.303, 2.769, 10.317], [-3.249, 3.262, 10.511], [-10.098, 4.806, 11.124], [2.682, 5.076, 11.366], [-2.667, 5.295, 11.764], [-5.727, 8.036, 11.86], [-2.282, 7.616, 12.107], [0.395, 4.416, 12.054], [-5.038, 5.581, 11.975], [-8.34, 6.06, 12.191], [0.982, 6.714, 12.138], [-0.419, 1.656, 12.341], [-8.106, 8.451, 12.35], [-6.802, 4.438, 12.964], [-4.101, 3.162, 12.765], [-1.64, 3.576, 13.224], [-4.195, 7.283, 13.457], [-10.714, 5.178, 13.518], [1.435, 2.605, 13.581], [-8.45, 6.311, 14.601], [0.391, 4.836, 14.586], [-2.9, 5.432, 14.628], [-6.023, 2.822, 14.835], [-5.955, 5.94, 14.83], [-0.593, 1.485, 14.821], [-3.373, 2.133, 14.881], [-4.806, 9.197, 14.98], [-7.817, 8.629, 15.01], [-1.559, 3.642, 15.779], [1.316, 2.801, 15.988], [-10.641, 5.148, 16.081], [-4.438, 4.046, 16.306], [-1.131, 6.426, 16.392], [-4.124, 7.009, 16.34], [1.74, 5.888, 16.407], [0.087, 4.488, 17.73], [-0.25, 1.552, 17.724], [-8.417, 9.412, 17.641], [-2.799, 5.213, 17.847], [-3.236, 2.243, 17.801], [-5.837, 5.742, 17.691], [-2.426, 8.32, 17.705], [-8.68, 6.409, 17.322], [-5.437, 8.805, 17.585], [-1.549, 3.364, 19.328], [1.865, 5.796, 19.274], [1.469, 2.738, 19.107], [-4.507, 3.953, 19.327], [-1.104, 6.392, 19.358], [-7.548, 4.61, 19.167], [-4.127, 7.021, 19.268], [-10.441, 5.141, 19.118], [-7.136, 7.538, 19.08], [0.136, 4.579, 20.802], [-0.232, 1.535, 20.731], [-8.34, 9.423, 20.628], [-2.852, 5.201, 20.859], [-3.211, 2.149, 20.895], [-5.842, 5.776, 20.735], [-2.409, 8.211, 20.764], [-8.807, 6.419, 20.684], [-5.403, 8.787, 20.69]]}, "structure_relaxed_in_r2scan": {"lattice_angstrom": [[3.846, 5.44, 0.0], [-11.539, 5.44, 0.0], [-4.863, 0.764, 38.943]], "species": ["Ir", "Ir", "Ir", "Ir", "Ir", "Ir", "Ir", "Ir", "Ir", "Ga", "Ga", "Ga", "Ga", "Ga", "Ga", "Ga", "Ga", "Ga", "Ir", "Ir", "Ir", "Ir", "Ir", "Si", "Si", "Si", "Si", "Si", "Si", "Si", "Ir", "Ir", "Ir", "Si", "Si", "Ir", "Ir", "Si", "Si", "Si", "Si", "Si", "Si", "Si", "Si", "Si", "Si", "Si", "Si", "Si", "Si", "Si", "Si", "Si", "Si", "Si", "Si", "Si", "Si", "Si", "Si", "Si", "Si", "Si", "Si", "Si", "Si", "Si", "Si", "Si", "Si", "Si", "Si", "Si", "Si", "Si", "Si", "Si", "Si", "Si", "Si", "Si", "Si", "Si", "Si", "Si", "Si", "Si", "Si", "Si", "Si", "Si", "Si", "Si", "Si", "Si", "Si", "Si", "Si", "Si", "Si", "Si", "Si", "Si", "Si", "Si", "Si", "Si", "Si", "Si", "Si", "Si", "Si", "Si", "Si", "Si", "Si", "Si", "Si", "Si", "Si", "Si", "Ir", "Ir", "Si", "Ir", "Ir", "Si", "Si", "Ir", "Si", "Ir", "Si", "Si", "Ir", "Si", "Si", "Si", "Ir", "Ir", "Ir", "Ir", "Si", "Ir", "Ga", "Si", "Ir", "Ga", "Ga", "Ga", "Ga", "Ga", "Ga", "Ga", "Ga", "Ir", "Ir", "Ir", "Ir", "Ir", "Ir", "Ir", "Ga", "Ga", "Ga", "Ga", "Ga", "Ga", "Ga", "Ga", "Ga", "Ir", "Ir", "Ir", "Ir", "Ir", "Ir", "Ir", "Ir", "Ir", "Ga", "Ga", "Ga", "Ga", "Ga", "Ga", "Ga", "Ga", "Ga"], "cartesian_positions_angstrom": [[-5.652, 4.425, -16.809], [0.7, 6.273, -16.738], [-5.232, 7.494, -16.827], [-8.678, 4.991, -16.695], [-2.257, 6.877, -16.734], [-2.699, 3.858, -16.731], [-0.125, 0.156, -16.59], [0.32, 3.136, -16.628], [-8.231, 8.08, -16.452], [-6.896, 6.292, -15.334], [-0.969, 4.938, -15.27], [-3.871, 5.666, -15.249], [-3.603, 8.674, -15.26], [-1.364, 1.994, -15.163], [-4.413, 2.714, -15.139], [-10.013, 6.744, -15.007], [1.988, 4.375, -15.041], [-6.592, 9.39, -14.882], [-5.714, 4.628, -13.881], [0.69, 6.275, -13.859], [-2.411, 7.347, -13.344], [-8.679, 8.107, -13.297], [-9.66, 5.338, -12.865], [-4.555, 6.488, -12.86], [-7.404, 6.185, -12.833], [-1.212, 5.374, -12.671], [-2.507, 2.537, -12.359], [1.41, 4.477, -12.422], [-7.743, 3.746, -12.266], [-7.647, 9.684, -11.803], [-3.464, 4.576, -11.915], [-5.937, 8.107, -11.9], [-0.985, 0.91, -11.708], [1.227, 1.997, -11.662], [-5.276, 2.978, -11.42], [-0.511, 3.663, -11.342], [-6.102, 5.2, -11.196], [-5.556, 7.134, -9.772], [-3.694, 5.597, -9.748], [-7.703, 10.874, -9.525], [-0.081, 5.3, -9.651], [-1.996, 1.192, -9.546], [-9.585, 6.735, -9.55], [-1.753, 6.946, -9.566], [-7.581, 5.558, -9.436], [-3.807, 4.226, -7.772], [-1.989, 2.724, -7.754], [1.87, 2.69, -7.669], [-7.743, 9.439, -7.684], [-5.78, 8.154, -7.669], [-0.053, 4.036, -7.682], [-7.674, 4.069, -7.648], [-5.692, 2.813, -7.645], [-5.762, 6.781, -5.762], [-1.891, 6.833, -5.766], [-9.636, 6.782, -5.757], [-1.952, 1.37, -5.807], [-7.702, 5.445, -5.747], [-3.811, 5.467, -5.779], [-11.569, 5.428, -5.794], [-0.011, 5.424, -5.774], [-7.693, 4.08, -3.846], [-3.846, 4.08, -3.846], [-7.693, 9.519, -3.846], [0.0, 4.08, -3.846], [-5.77, 8.159, -3.846], [-5.77, 2.72, -3.846], [-9.616, 8.159, -3.846], [-1.923, 2.72, -3.846], [-5.77, 6.8, -1.923], [-1.923, 6.8, -1.923], [-9.616, 6.8, -1.923], [-1.923, 1.36, -1.923], [-7.693, 5.44, -1.923], [-3.846, 5.44, -1.923], [-11.539, 5.44, -1.923], [0.0, 5.44, -1.923], [-7.693, 4.08, 0.0], [-3.846, 4.08, 0.0], [-7.693, 9.519, 0.0], [0.0, 4.08, 0.0], [-5.77, 8.159, 0.0], [-5.77, 2.72, 0.0], [-9.616, 8.159, 0.0], [-1.923, 2.72, 0.0], [-5.77, 6.8, 1.923], [-1.923, 6.8, 1.923], [-9.616, 6.8, 1.923], [-1.923, 1.36, 1.923], [-7.693, 5.44, 1.923], [-3.846, 5.44, 1.923], [-11.539, 5.44, 1.923], [0.0, 5.44, 1.923], [-7.693, 4.08, 3.846], [-3.846, 4.08, 3.846], [-7.693, 9.519, 3.846], [0.0, 4.08, 3.846], [-5.77, 8.159, 3.846], [-5.77, 2.72, 3.846], [-9.616, 8.159, 3.846], [-1.923, 2.72, 3.846], [-5.821, 6.713, 5.766], [-1.894, 6.834, 5.842], [-9.583, 6.852, 5.783], [-1.928, 1.396, 5.794], [-7.763, 5.383, 5.779], [-3.817, 5.484, 5.727], [-11.502, 5.529, 5.652], [0.02, 5.453, 5.779], [-7.583, 9.536, 7.473], [-7.839, 3.923, 7.647], [0.042, 4.079, 7.688], [-3.78, 4.105, 7.596], [-9.522, 8.192, 7.742], [-1.916, 8.291, 7.777], [-1.873, 2.673, 7.787], [-5.802, 7.868, 7.821], [-11.263, 5.784, 9.153], [-3.981, 5.561, 9.502], [0.176, 5.394, 9.694], [-7.949, 4.804, 9.818], [-1.873, 6.619, 9.777], [-9.212, 7.046, 9.809], [-1.761, 1.492, 9.89], [-7.378, 8.515, 9.795], [-5.668, 3.539, 10.247], [-6.154, 6.465, 9.863], [0.299, 2.747, 10.342], [-3.229, 3.237, 10.522], [-10.153, 4.787, 11.104], [2.684, 5.064, 11.373], [-2.642, 5.264, 11.788], [-5.778, 8.044, 11.9], [-2.251, 7.589, 12.08], [0.422, 4.364, 12.101], [-4.977, 5.618, 11.941], [-8.354, 6.023, 12.131], [0.994, 6.668, 12.163], [-0.425, 1.628, 12.378], [-8.115, 8.431, 12.368], [-6.722, 4.454, 12.854], [-4.077, 3.124, 12.775], [-1.62, 3.561, 13.258], [-4.177, 7.341, 13.418], [-10.71, 5.133, 13.523], [1.446, 2.562, 13.622], [-8.429, 6.267, 14.516], [0.413, 4.804, 14.607], [-2.93, 5.432, 14.598], [-5.988, 2.809, 14.735], [-5.93, 5.919, 14.79], [-0.588, 1.444, 14.853], [-3.379, 2.129, 14.904], [-4.776, 9.192, 15.001], [-7.787, 8.566, 14.988], [-1.566, 3.656, 15.762], [1.331, 2.755, 16.016], [-10.631, 5.072, 16.085], [-4.478, 4.061, 16.29], [-1.187, 6.471, 16.404], [-4.124, 6.995, 16.314], [1.695, 5.903, 16.431], [0.044, 4.487, 17.679], [-0.238, 1.511, 17.691], [-8.458, 9.394, 17.596], [-2.835, 5.213, 17.802], [-3.267, 2.266, 17.777], [-5.904, 5.801, 17.609], [-2.494, 8.404, 17.618], [-8.685, 6.38, 17.295], [-5.464, 8.783, 17.567], [-1.569, 3.375, 19.319], [1.863, 5.806, 19.274], [1.396, 2.777, 19.114], [-4.506, 3.937, 19.314], [-1.129, 6.362, 19.346], [-7.532, 4.631, 19.144], [-4.139, 7.03, 19.229], [-10.478, 5.14, 19.109], [-7.18, 7.595, 19.108], [0.111, 4.581, 20.795], [-0.283, 1.561, 20.716], [-8.373, 9.431, 20.622], [-2.863, 5.199, 20.832], [-3.245, 2.153, 20.852], [-5.846, 5.801, 20.689], [-2.429, 8.217, 20.727], [-8.844, 6.427, 20.64], [-5.407, 8.812, 20.654]]}}, {"contact_face": "(100)", "contact_strains_percent": [0.5, -5.3], "area_angstrom2": 104.6, "formula": "Ga48Ir61Si141", "electron_barrier_eV": 0.55, "hole_barrier_eV": 0.56, "interface_energy_J_per_m2": -0.18, "rough_electron_barriers_at_the_semiconductors_upper_and_lower_faces_from_the_field_in_its_middle_eV": [0.42, 0.69], "k_mesh": [4, 2, 1], "largest_force_eV_per_angstrom": 0.084, "relaxation_settled": true, "thickest_mixed_layer_angstrom": 3.8, "contact_atoms": 109, "contact_atoms_over_3.6_angstrom_from_the_semiconductors": 62, "structure_from_the_learned_potential": {"lattice_angstrom": [[-7.693, 5.44, 0.0], [-3.846, -10.879, 0.0], [0.522, -1.772, 41.32]], "species": ["Ir", "Ir", "Ir", "Ir", "Ir", "Ir", "Ir", "Ir", "Ir", "Ir", "Ir", "Ir", "Ga", "Ga", "Ga", "Ga", "Ga", "Ga", "Ga", "Ga", "Ga", "Ga", "Ga", "Ga", "Ir", "Ir", "Ir", "Ir", "Ir", "Ir", "Ir", "Ir", "Ir", "Si", "Si", "Si", "Si", "Si", "Si", "Si", "Ir", "Ir", "Si", "Si", "Si", "Ir", "Si", "Si", "Si", "Si", "Si", "Si", "Si", "Si", "Si", "Si", "Si", "Si", "Si", "Si", "Si", "Si", "Si", "Si", "Si", "Si", "Si", "Si", "Si", "Si", "Si", "Si", "Si", "Si", "Si", "Si", "Si", "Si", "Si", "Si", "Si", "Si", "Si", "Si", "Si", "Si", "Si", "Si", "Si", "Si", "Si", "Si", "Si", "Si", "Si", "Si", "Si", "Si", "Si", "Si", "Si", "Si", "Si", "Si", "Si", "Si", "Si", "Si", "Si", "Si", "Si", "Si", "Si", "Si", "Si", "Si", "Si", "Si", "Si", "Si", "Si", "Si", "Si", "Si", "Si", "Si", "Si", "Si", "Si", "Si", "Si", "Si", "Si", "Si", "Si", "Si", "Si", "Si", "Si", "Si", "Si", "Si", "Si", "Si", "Si", "Si", "Si", "Si", "Si", "Si", "Si", "Si", "Si", "Si", "Si", "Si", "Si", "Ir", "Si", "Si", "Si", "Si", "Si", "Si", "Si", "Si", "Si", "Si", "Ir", "Ir", "Ir", "Si", "Si", "Si", "Si", "Si", "Ir", "Ir", "Si", "Si", "Si", "Ir", "Ir", "Si", "Si", "Ir", "Ir", "Ir", "Ir", "Ir", "Ga", "Ga", "Ga", "Ga", "Ga", "Ga", "Ga", "Ga", "Ga", "Ga", "Ga", "Ga", "Ir", "Ir", "Ir", "Ir", "Ir", "Ir", "Ir", "Ir", "Ir", "Ir", "Ir", "Ir", "Ga", "Ga", "Ga", "Ga", "Ga", "Ga", "Ga", "Ga", "Ga", "Ga", "Ga", "Ga", "Ir", "Ir", "Ir", "Ir", "Ir", "Ir", "Ir", "Ir", "Ir", "Ir", "Ir", "Ir", "Ga", "Ga", "Ga", "Ga", "Ga", "Ga", "Ga", "Ga", "Ga", "Ga", "Ga", "Ga"], "cartesian_positions_angstrom": [[-8.063, -5.486, -16.652], [-5.202, 2.677, -16.655], [-6.169, -0.068, -16.631], [-9.09, 0.868, -16.653], [-5.225, -6.382, -16.594], [-10.956, -4.588, -16.635], [-10.035, -1.834, -16.608], [-3.337, -0.937, -16.563], [-8.116, 3.598, -16.609], [-7.113, -2.745, -16.582], [-6.208, -9.125, -16.525], [-4.277, -3.636, -16.45], [-7.177, 1.811, -15.171], [-8.98, -3.629, -15.103], [-4.235, -8.229, -15.083], [-8.203, -0.937, -15.07], [-1.366, -0.004, -15.048], [-9.892, -6.496, -15.032], [-4.307, 0.886, -15.021], [-2.368, -2.774, -15.011], [-3.272, -5.491, -14.979], [-7.129, -7.372, -14.982], [-6.165, -4.539, -14.964], [-5.159, -1.802, -14.837], [-6.431, 0.077, -13.539], [-10.672, -4.655, -13.521], [-7.962, -5.514, -13.497], [-5.192, -6.464, -13.397], [-0.848, -1.664, -13.222], [-4.358, -3.719, -13.203], [-7.21, -2.678, -13.091], [-9.217, 0.978, -13.07], [-9.958, -1.791, -13.016], [-6.976, 2.129, -12.496], [-4.236, -8.498, -12.441], [-4.555, 1.084, -12.415], [-2.334, -0.085, -12.36], [-9.006, -3.821, -11.98], [-3.551, -5.567, -11.897], [-7.976, -0.774, -11.862], [-4.344, -1.194, -11.845], [-6.344, -8.705, -11.762], [-2.514, -2.713, -11.705], [-6.982, 4.635, -11.638], [-6.978, -6.427, -11.615], [-5.176, 3.098, -11.386], [-5.706, -3.074, -11.368], [-4.007, -0.167, -9.713], [-7.738, 0.173, -9.688], [-2.058, 1.258, -9.677], [-5.723, 1.515, -9.672], [-9.512, -4.132, -9.653], [-1.962, -3.84, -9.608], [-3.835, -10.802, -9.58], [-3.791, -5.322, -9.565], [-7.719, -5.626, -9.508], [-5.837, -4.21, -9.386], [-7.681, -1.255, -7.762], [-5.756, -8.232, -7.74], [-9.537, -2.688, -7.774], [-3.817, -6.854, -7.772], [-7.658, 4.117, -7.683], [-3.892, -1.365, -7.684], [-5.785, 2.701, -7.645], [-1.923, -2.624, -7.635], [-5.814, -2.687, -7.62], [-7.673, -6.908, -7.592], [-5.771, -4.093, -5.746], [-5.786, 1.345, -5.743], [-1.932, -4.07, -5.776], [-5.754, -9.529, -5.772], [-9.588, -4.053, -5.807], [-3.855, 0.006, -5.772], [-7.686, -5.443, -5.755], [0.028, 0.022, -5.759], [-3.842, -5.468, -5.815], [-7.709, 0.007, -5.769], [-3.846, -1.36, -3.846], [-7.693, -6.8, -3.846], [-7.693, 4.08, -3.846], [-3.846, -6.8, -3.846], [-7.693, -1.36, -3.846], [-5.77, -8.159, -3.846], [-5.77, -2.72, -3.846], [-9.616, -2.72, -3.846], [-1.923, -2.72, -3.846], [-5.77, 2.72, -3.846], [-5.77, -9.519, -1.923], [-5.77, -4.08, -1.923], [-9.616, -4.08, -1.923], [-1.923, -4.08, -1.923], [-5.77, 1.36, -1.923], [-3.846, -5.44, -1.923], [-3.846, 0.0, -1.923], [-7.693, 0.0, -1.923], [0.0, 0.0, -1.923], [-7.693, -5.44, -1.923], [-3.846, -6.8, 0.0], [-3.846, -1.36, 0.0], [-7.693, -1.36, 0.0], [-7.693, 4.08, 0.0], [-7.693, -6.8, 0.0], [-1.923, -2.72, 0.0], [-5.77, -8.159, 0.0], [-5.77, 2.72, 0.0], [-9.616, -2.72, 0.0], [-5.77, -2.72, 0.0], [-1.923, -4.08, 1.923], [-5.77, -9.519, 1.923], [-5.77, 1.36, 1.923], [-9.616, -4.08, 1.923], [-5.77, -4.08, 1.923], [0.0, 0.0, 1.923], [-3.846, -5.44, 1.923], [-7.693, -5.44, 1.923], [-7.693, 0.0, 1.923], [-3.846, 0.0, 1.923], [-7.693, 4.08, 3.846], [-3.846, -6.8, 3.846], [-7.693, -6.8, 3.846], [-7.693, -1.36, 3.846], [-3.846, -1.36, 3.846], [-9.616, -2.72, 3.846], [-1.923, -2.72, 3.846], [-5.77, -2.72, 3.846], [-5.77, 2.72, 3.846], [-5.77, -8.159, 3.846], [-9.612, -4.064, 5.791], [-1.913, -4.095, 5.788], [-5.784, -4.091, 5.764], [-5.779, 1.353, 5.765], [-5.777, -9.509, 5.766], [-7.691, -0.022, 5.8], [-0.008, 0.026, 5.75], [-3.85, -0.002, 5.751], [-7.707, -5.441, 5.779], [-3.846, -5.437, 5.76], [-3.863, -1.42, 7.621], [-5.808, 2.765, 7.652], [-3.815, -6.792, 7.679], [-5.766, -8.12, 7.671], [-7.716, 4.11, 7.665], [-7.705, -6.803, 7.713], [-5.793, -2.761, 7.706], [-9.598, -2.732, 7.754], [-1.915, -2.731, 7.722], [-7.695, -1.353, 7.769], [-3.924, 0.039, 9.412], [-3.794, -5.388, 9.563], [-5.82, 1.387, 9.526], [-1.978, 1.361, 9.542], [-3.874, -10.816, 9.55], [-5.792, -4.195, 9.595], [-9.599, -4.123, 9.69], [-7.706, -5.532, 9.702], [-7.717, 0.001, 9.752], [-1.932, -3.843, 9.818], [-9.767, -0.678, 11.049], [-4.174, -1.124, 11.393], [-5.686, -2.904, 11.511], [-5.947, -8.453, 11.63], [-7.864, 4.515, 11.641], [-5.42, 2.132, 11.692], [-9.329, -2.903, 11.714], [-2.128, -2.305, 11.734], [-7.666, -6.776, 11.752], [-7.401, -0.784, 12.228], [-3.94, -7.141, 12.285], [-5.954, 3.991, 12.981], [-7.483, -3.068, 13.089], [-5.234, 0.255, 13.115], [-2.144, -5.38, 13.215], [-2.987, 1.122, 13.501], [-3.798, -10.354, 13.566], [-4.974, -3.657, 13.679], [-6.506, -6.498, 13.859], [-2.398, -3.215, 13.91], [-10.321, -2.866, 13.97], [-7.989, 3.172, 14.094], [-8.869, -4.93, 14.168], [-3.784, -1.302, 14.196], [-4.218, -5.861, 14.289], [-7.766, 0.621, 14.414], [-5.786, 2.141, 14.482], [-8.323, -1.629, 14.717], [-5.38, -8.389, 14.766], [-1.755, -0.371, 14.986], [-5.87, -1.825, 15.226], [-6.699, -4.617, 15.263], [-6.662, 4.656, 15.537], [-1.65, -4.538, 16.507], [-2.725, -7.373, 16.506], [-5.637, -6.488, 16.647], [-2.829, 1.83, 16.742], [-4.686, -3.589, 16.682], [-6.638, 0.117, 16.751], [-3.761, -0.872, 16.744], [-3.843, -9.836, 16.769], [-8.504, -5.456, 16.849], [-5.554, 2.739, 16.87], [-0.876, -1.851, 16.9], [-7.647, -2.763, 16.917], [-3.607, -5.467, 17.868], [-4.665, 0.905, 18.322], [-2.793, -2.742, 18.277], [-8.555, -0.879, 18.348], [-5.662, -1.793, 18.331], [-1.835, 0.032, 18.375], [-4.663, -8.126, 18.369], [-6.535, -4.587, 18.316], [-7.591, 1.815, 18.387], [-7.539, -7.26, 18.435], [-9.527, -3.606, 18.417], [-6.628, 4.559, 18.425], [-1.857, -4.545, 19.899], [-6.638, -0.003, 19.942], [-3.719, -0.929, 19.923], [-2.796, -7.169, 19.897], [-7.588, -2.712, 19.912], [-4.642, -3.687, 19.849], [-3.762, -9.946, 19.977], [-8.527, -5.429, 19.965], [-5.579, -6.345, 19.938], [-0.872, -1.817, 19.955], [-5.65, 2.717, 19.964], [-2.745, 1.82, 19.992], [-8.572, -0.897, 21.527], [-5.651, -1.832, 21.47], [-2.782, -2.739, 21.503], [-9.512, -3.605, 21.531], [-6.589, -4.53, 21.448], [-3.733, -5.433, 21.552], [-6.623, 4.537, 21.527], [-7.559, -7.244, 21.578], [-4.679, -8.147, 21.591], [-7.593, 1.807, 21.544], [-4.692, 0.897, 21.51], [-1.809, -0.012, 21.571], [-1.829, -4.51, 23.132], [-6.619, -0.024, 23.087], [-3.743, -0.935, 23.092], [-2.792, -7.221, 23.145], [-7.564, -2.73, 23.073], [-4.683, -3.636, 23.124], [-3.732, -9.982, 23.135], [-8.511, -5.406, 23.103], [-5.64, -6.308, 23.144], [-0.87, -1.818, 23.128], [-5.655, 2.714, 23.096], [-2.748, 1.798, 23.119]]}, "structure_relaxed_in_r2scan": {"lattice_angstrom": [[-7.693, 5.44, 0.0], [-3.846, -10.879, 0.0], [0.602, -1.749, 41.21]], "species": ["Ir", "Ir", "Ir", "Ir", "Ir", "Ir", "Ir", "Ir", "Ir", "Ir", "Ir", "Ir", "Ga", "Ga", "Ga", "Ga", "Ga", "Ga", "Ga", "Ga", "Ga", "Ga", "Ga", "Ga", "Ir", "Ir", "Ir", "Ir", "Ir", "Ir", "Ir", "Ir", "Ir", "Si", "Si", "Si", "Si", "Si", "Si", "Si", "Ir", "Ir", "Si", "Si", "Si", "Ir", "Si", "Si", "Si", "Si", "Si", "Si", "Si", "Si", "Si", "Si", "Si", "Si", "Si", "Si", "Si", "Si", "Si", "Si", "Si", "Si", "Si", "Si", "Si", "Si", "Si", "Si", "Si", "Si", "Si", "Si", "Si", "Si", "Si", "Si", "Si", "Si", "Si", "Si", "Si", "Si", "Si", "Si", "Si", "Si", "Si", "Si", "Si", "Si", "Si", "Si", "Si", "Si", "Si", "Si", "Si", "Si", "Si", "Si", "Si", "Si", "Si", "Si", "Si", "Si", "Si", "Si", "Si", "Si", "Si", "Si", "Si", "Si", "Si", "Si", "Si", "Si", "Si", "Si", "Si", "Si", "Si", "Si", "Si", "Si", "Si", "Si", "Si", "Si", "Si", "Si", "Si", "Si", "Si", "Si", "Si", "Si", "Si", "Si", "Si", "Si", "Si", "Si", "Si", "Si", "Si", "Si", "Si", "Si", "Si", "Si", "Si", "Ir", "Si", "Si", "Si", "Si", "Si", "Si", "Si", "Si", "Si", "Si", "Ir", "Ir", "Ir", "Si", "Si", "Si", "Si", "Si", "Ir", "Ir", "Si", "Si", "Si", "Ir", "Ir", "Si", "Si", "Ir", "Ir", "Ir", "Ir", "Ir", "Ga", "Ga", "Ga", "Ga", "Ga", "Ga", "Ga", "Ga", "Ga", "Ga", "Ga", "Ga", "Ir", "Ir", "Ir", "Ir", "Ir", "Ir", "Ir", "Ir", "Ir", "Ir", "Ir", "Ir", "Ga", "Ga", "Ga", "Ga", "Ga", "Ga", "Ga", "Ga", "Ga", "Ga", "Ga", "Ga", "Ir", "Ir", "Ir", "Ir", "Ir", "Ir", "Ir", "Ir", "Ir", "Ir", "Ir", "Ir", "Ga", "Ga", "Ga", "Ga", "Ga", "Ga", "Ga", "Ga", "Ga", "Ga", "Ga", "Ga"], "cartesian_positions_angstrom": [[-8.08, -5.465, -16.571], [-5.242, 2.697, -16.617], [-6.225, -0.037, -16.607], [-9.117, 0.87, -16.629], [-5.219, -6.384, -16.515], [-10.974, -4.572, -16.586], [-10.058, -1.828, -16.616], [-3.365, -0.93, -16.562], [-8.143, 3.594, -16.582], [-7.156, -2.727, -16.459], [-6.206, -9.099, -16.527], [-4.32, -3.637, -16.397], [-7.226, 1.802, -15.103], [-9.047, -3.61, -15.033], [-4.271, -8.246, -15.01], [-8.275, -0.92, -14.987], [-1.44, -0.012, -15.054], [-9.944, -6.513, -14.966], [-4.309, 0.891, -14.998], [-2.433, -2.771, -14.94], [-3.287, -5.504, -14.916], [-7.172, -7.406, -14.929], [-6.193, -4.562, -14.892], [-5.198, -1.781, -14.795], [-6.49, 0.043, -13.458], [-10.696, -4.669, -13.473], [-8.007, -5.556, -13.438], [-5.251, -6.488, -13.338], [-0.822, -1.668, -13.289], [-4.366, -3.744, -13.225], [-7.269, -2.733, -13.152], [-9.272, 0.93, -13.009], [-9.99, -1.819, -12.938], [-7.033, 2.109, -12.48], [-4.229, -8.51, -12.368], [-4.546, 1.052, -12.442], [-2.375, -0.106, -12.475], [-9.027, -3.834, -11.95], [-3.599, -5.57, -11.86], [-7.991, -0.818, -11.818], [-4.337, -1.21, -11.794], [-6.354, -8.706, -11.791], [-2.512, -2.705, -11.706], [-7.001, 4.594, -11.627], [-7.004, -6.456, -11.556], [-5.21, 3.07, -11.408], [-5.744, -3.036, -11.396], [-4.017, -0.171, -9.675], [-7.719, 0.155, -9.667], [-2.08, 1.239, -9.687], [-5.715, 1.496, -9.67], [-9.493, -4.164, -9.629], [-1.936, -3.842, -9.625], [-3.852, -10.816, -9.573], [-3.794, -5.292, -9.547], [-7.677, -5.615, -9.444], [-5.835, -4.163, -9.395], [-7.685, -1.262, -7.738], [-5.746, -8.245, -7.762], [-9.542, -2.691, -7.775], [-3.821, -6.85, -7.771], [-7.67, 4.116, -7.671], [-3.891, -1.369, -7.673], [-5.806, 2.695, -7.651], [-1.925, -2.636, -7.637], [-5.814, -2.682, -7.603], [-7.672, -6.94, -7.57], [-5.781, -4.1, -5.744], [-5.789, 1.344, -5.743], [-1.935, -4.075, -5.772], [-5.754, -9.527, -5.78], [-9.591, -4.055, -5.807], [-3.854, 0.011, -5.771], [-7.692, -5.45, -5.753], [0.025, 0.026, -5.758], [-3.847, -5.467, -5.818], [-7.713, 0.008, -5.762], [-3.846, -1.36, -3.846], [-7.693, -6.8, -3.846], [-7.693, 4.08, -3.846], [-3.846, -6.8, -3.846], [-7.693, -1.36, -3.846], [-5.77, -8.159, -3.846], [-5.77, -2.72, -3.846], [-9.616, -2.72, -3.846], [-1.923, -2.72, -3.846], [-5.77, 2.72, -3.846], [-5.77, -9.519, -1.923], [-5.77, -4.08, -1.923], [-9.616, -4.08, -1.923], [-1.923, -4.08, -1.923], [-5.77, 1.36, -1.923], [-3.846, -5.44, -1.923], [-3.846, 0.0, -1.923], [-7.693, 0.0, -1.923], [0.0, 0.0, -1.923], [-7.693, -5.44, -1.923], [-3.846, -6.8, 0.0], [-3.846, -1.36, 0.0], [-7.693, -1.36, 0.0], [-7.693, 4.08, 0.0], [-7.693, -6.8, 0.0], [-1.923, -2.72, 0.0], [-5.77, -8.159, 0.0], [-5.77, 2.72, 0.0], [-9.616, -2.72, 0.0], [-5.77, -2.72, 0.0], [-1.923, -4.08, 1.923], [-5.77, -9.519, 1.923], [-5.77, 1.36, 1.923], [-9.616, -4.08, 1.923], [-5.77, -4.08, 1.923], [0.0, 0.0, 1.923], [-3.846, -5.44, 1.923], [-7.693, -5.44, 1.923], [-7.693, 0.0, 1.923], [-3.846, 0.0, 1.923], [-7.693, 4.08, 3.846], [-3.846, -6.8, 3.846], [-7.693, -6.8, 3.846], [-7.693, -1.36, 3.846], [-3.846, -1.36, 3.846], [-9.616, -2.72, 3.846], [-1.923, -2.72, 3.846], [-5.77, -2.72, 3.846], [-5.77, 2.72, 3.846], [-5.77, -8.159, 3.846], [-9.609, -4.067, 5.786], [-1.908, -4.094, 5.785], [-5.787, -4.093, 5.76], [-5.777, 1.354, 5.767], [-5.778, -9.507, 5.767], [-7.685, -0.021, 5.808], [-0.009, 0.025, 5.751], [-3.849, -0.006, 5.754], [-7.707, -5.448, 5.78], [-3.842, -5.435, 5.76], [-3.855, -1.419, 7.63], [-5.816, 2.76, 7.653], [-3.81, -6.803, 7.679], [-5.775, -8.122, 7.676], [-7.724, 4.103, 7.656], [-7.714, -6.805, 7.715], [-5.794, -2.743, 7.68], [-9.579, -2.725, 7.74], [-1.915, -2.751, 7.729], [-7.682, -1.329, 7.799], [-3.937, 0.04, 9.42], [-3.84, -5.288, 9.479], [-5.813, 1.431, 9.563], [-1.978, 1.348, 9.536], [-3.871, -10.843, 9.553], [-5.846, -4.168, 9.562], [-9.618, -4.107, 9.665], [-7.733, -5.53, 9.699], [-7.678, -0.026, 9.836], [-1.908, -3.819, 9.863], [-9.872, -0.66, 10.87], [-4.169, -1.124, 11.397], [-5.642, -2.928, 11.482], [-5.923, -8.43, 11.602], [-7.858, 4.525, 11.661], [-5.323, 2.204, 11.726], [-9.346, -2.839, 11.653], [-2.113, -2.282, 11.738], [-7.642, -6.715, 11.782], [-7.11, -0.804, 12.201], [-3.95, -7.119, 12.222], [-5.932, 4.076, 13.002], [-7.5, -3.047, 12.999], [-5.125, 0.303, 13.134], [-2.086, -5.395, 13.085], [-2.893, 1.187, 13.504], [-3.739, -10.316, 13.58], [-4.93, -3.609, 13.645], [-6.456, -6.476, 13.868], [-2.347, -3.259, 13.886], [-10.302, -2.786, 13.933], [-7.946, 3.154, 14.129], [-8.882, -4.853, 14.223], [-3.712, -1.312, 14.21], [-4.156, -5.814, 14.211], [-7.71, 0.615, 14.313], [-5.73, 2.164, 14.484], [-8.316, -1.605, 14.624], [-5.318, -8.328, 14.808], [-1.685, -0.33, 14.934], [-5.865, -1.795, 15.152], [-6.65, -4.579, 15.198], [-6.633, 4.633, 15.576], [-1.598, -4.506, 16.449], [-2.688, -7.385, 16.439], [-5.638, -6.461, 16.592], [-2.791, 1.839, 16.748], [-4.666, -3.543, 16.608], [-6.617, 0.143, 16.701], [-3.688, -0.867, 16.71], [-3.818, -9.832, 16.76], [-8.471, -5.431, 16.803], [-5.502, 2.745, 16.854], [-0.829, -1.827, 16.894], [-7.602, -2.734, 16.831], [-3.586, -5.451, 17.721], [-4.616, 0.903, 18.292], [-2.746, -2.731, 18.244], [-8.499, -0.871, 18.302], [-5.61, -1.782, 18.283], [-1.784, 0.034, 18.394], [-4.652, -8.101, 18.338], [-6.505, -4.565, 18.256], [-7.538, 1.824, 18.396], [-7.513, -7.232, 18.435], [-9.471, -3.579, 18.356], [-6.587, 4.571, 18.458], [-1.851, -4.536, 19.825], [-6.594, 0.007, 19.895], [-3.688, -0.92, 19.887], [-2.783, -7.123, 19.808], [-7.524, -2.701, 19.846], [-4.603, -3.688, 19.784], [-3.708, -9.906, 19.937], [-8.473, -5.395, 19.915], [-5.537, -6.3, 19.89], [-0.841, -1.798, 19.941], [-5.601, 2.732, 19.932], [-2.698, 1.844, 19.955], [-8.552, -0.866, 21.422], [-5.626, -1.801, 21.423], [-2.748, -2.715, 21.467], [-9.432, -3.581, 21.441], [-6.547, -4.508, 21.419], [-3.705, -5.401, 21.523], [-6.569, 4.572, 21.503], [-7.519, -7.22, 21.548], [-4.62, -8.115, 21.539], [-7.538, 1.84, 21.5], [-4.644, 0.929, 21.472], [-1.773, 0.022, 21.556], [-1.791, -4.504, 23.074], [-6.591, 0.005, 23.017], [-3.705, -0.905, 23.046], [-2.748, -7.192, 23.082], [-7.526, -2.701, 23.024], [-4.663, -3.62, 23.09], [-3.675, -9.941, 23.074], [-8.452, -5.375, 23.058], [-5.59, -6.275, 23.118], [-0.82, -1.794, 23.07], [-5.608, 2.748, 23.057], [-2.694, 1.85, 23.086]]}}, {"contact_face": "(100)", "contact_strains_percent": [3.8, -2.1], "area_angstrom2": 83.7, "formula": "Ga36Ir45Si114", "electron_barrier_eV": 0.57, "hole_barrier_eV": 0.55, "interface_energy_J_per_m2": 0.01, "k_mesh": [4, 4, 1], "largest_force_eV_per_angstrom": 0.064, "relaxation_settled": true, "thickest_mixed_layer_angstrom": 1.5, "contact_atoms": 81, "contact_atoms_over_3.6_angstrom_from_the_semiconductors": 45, "structure_from_the_learned_potential": {"lattice_angstrom": [[7.693, 5.44, 0.0], [-7.693, 5.44, 0.0], [3.326, -0.858, 40.753]], "species": ["Ir", "Ir", "Ir", "Ir", "Ir", "Ir", "Ir", "Ir", "Ir", "Ga", "Ga", "Ga", "Ga", "Ga", "Ga", "Ga", "Ga", "Ga", "Ir", "Ir", "Ir", "Ir", "Ir", "Ir", "Ir", "Si", "Si", "Si", "Si", "Si", "Si", "Si", "Si", "Si", "Ir", "Ir", "Si", "Si", "Si", "Si", "Si", "Si", "Si", "Si", "Si", "Si", "Si", "Si", "Si", "Si", "Si", "Si", "Si", "Si", "Si", "Si", "Si", "Si", "Si", "Si", "Si", "Si", "Si", "Si", "Si", "Si", "Si", "Si", "Si", "Si", "Si", "Si", "Si", "Si", "Si", "Si", "Si", "Si", "Si", "Si", "Si", "Si", "Si", "Si", "Si", "Si", "Si", "Si", "Si", "Si", "Si", "Si", "Si", "Si", "Si", "Si", "Si", "Si", "Si", "Si", "Si", "Si", "Si", "Si", "Si", "Si", "Si", "Si", "Si", "Si", "Si", "Si", "Si", "Si", "Si", "Si", "Si", "Si", "Si", "Si", "Si", "Si", "Si", "Si", "Si", "Si", "Si", "Si", "Si", "Si", "Si", "Si", "Si", "Si", "Si", "Si", "Si", "Si", "Si", "Si", "Si", "Ir", "Ir", "Ir", "Ir", "Ir", "Ir", "Ir", "Ir", "Ir", "Ga", "Ga", "Ga", "Ga", "Ga", "Ga", "Ga", "Ga", "Ga", "Ir", "Ir", "Ir", "Ir", "Ir", "Ir", "Ir", "Ir", "Ir", "Ga", "Ga", "Ga", "Ga", "Ga", "Ga", "Ga", "Ga", "Ga", "Ir", "Ir", "Ir", "Ir", "Ir", "Ir", "Ir", "Ir", "Ir", "Ga", "Ga", "Ga", "Ga", "Ga", "Ga", "Ga", "Ga", "Ga"], "cartesian_positions_angstrom": [[5.639, 4.434, -18.396], [0.512, 8.075, -18.421], [1.367, 3.84, -18.38], [-1.188, 5.653, -18.37], [-3.768, 7.442, -18.369], [3.092, 6.253, -18.332], [-5.468, 5.028, -18.331], [-2.921, 3.236, -18.318], [-0.364, 1.421, -18.298], [3.514, 4.158, -16.895], [-1.623, 7.663, -16.89], [-0.794, 3.565, -16.881], [2.631, 8.336, -16.867], [1.79, 1.627, -16.843], [0.093, 10.24, -16.833], [0.939, 5.953, -16.823], [-3.316, 5.418, -16.784], [5.15, 6.504, -16.708], [1.383, 3.71, -15.367], [5.691, 4.209, -15.363], [0.497, 8.109, -15.344], [-2.961, 3.355, -15.272], [-3.922, 7.432, -15.056], [-5.382, 4.988, -14.905], [-0.77, 1.474, -14.815], [-0.774, 3.836, -14.266], [3.541, 4.342, -14.248], [2.598, 8.127, -14.177], [1.001, 5.927, -14.204], [-1.702, 7.655, -14.074], [0.062, 10.266, -13.934], [1.581, 1.695, -13.866], [-3.272, 5.307, -13.738], [5.11, 7.194, -13.399], [-0.969, 5.693, -12.935], [2.999, 6.187, -12.889], [0.092, 9.503, -11.658], [-1.835, 8.161, -11.648], [3.766, 4.046, -11.645], [1.847, 2.634, -11.631], [2.119, 8.23, -11.571], [-3.743, 4.323, -11.503], [-0.054, 4.027, -11.433], [-2.015, 2.754, -11.337], [0.019, 10.849, -9.691], [1.976, 6.819, -9.66], [3.816, 5.352, -9.645], [1.892, 1.382, -9.638], [-1.883, 6.869, -9.644], [0.024, 5.478, -9.596], [5.735, 6.699, -9.569], [-3.825, 5.564, -9.564], [0.026, 9.525, -7.725], [-1.92, 2.701, -7.693], [1.948, 8.164, -7.708], [-3.826, 4.096, -7.707], [1.898, 2.725, -7.697], [-0.006, 4.098, -7.677], [-1.905, 8.188, -7.695], [3.834, 4.056, -7.68], [1.928, 6.808, -5.776], [-1.917, 6.809, -5.777], [-1.921, 1.357, -5.763], [1.923, 1.358, -5.775], [-3.838, 5.442, -5.771], [0.005, -0.003, -5.783], [0.0, 5.448, -5.756], [3.843, 5.438, -5.772], [-3.846, 4.08, -3.846], [0.0, 9.519, -3.846], [0.0, 4.08, -3.846], [3.846, 4.08, -3.846], [-1.923, 8.159, -3.846], [1.923, 2.72, -3.846], [1.923, 8.159, -3.846], [-1.923, 2.72, -3.846], [-1.923, 6.8, -1.923], [1.923, 1.36, -1.923], [1.923, 6.8, -1.923], [-1.923, 1.36, -1.923], [-7.693, 5.44, -1.923], [3.846, 5.44, -1.923], [-3.846, 5.44, -1.923], [0.0, 5.44, -1.923], [0.0, 9.519, 0.0], [3.846, 4.08, 0.0], [-3.846, 4.08, 0.0], [0.0, 4.08, 0.0], [1.923, 2.72, 0.0], [-1.923, 2.72, 0.0], [-1.923, 8.159, 0.0], [1.923, 8.159, 0.0], [1.923, 1.36, 1.923], [-1.923, 1.36, 1.923], [-1.923, 6.8, 1.923], [1.923, 6.8, 1.923], [3.846, 5.44, 1.923], [0.0, 5.44, 1.923], [-7.693, 5.44, 1.923], [-3.846, 5.44, 1.923], [3.846, 4.08, 3.846], [0.0, 4.08, 3.846], [0.0, 9.519, 3.846], [-3.846, 4.08, 3.846], [-1.923, 2.72, 3.846], [1.923, 8.159, 3.846], [1.923, 2.72, 3.846], [-1.923, 8.159, 3.846], [-1.921, 1.34, 5.743], [1.911, 6.794, 5.774], [1.924, 1.351, 5.758], [-1.927, 6.817, 5.805], [-0.008, 5.457, 5.745], [-3.856, 5.442, 5.762], [3.853, 5.441, 5.771], [-0.005, -0.023, 5.803], [-1.936, 2.756, 7.6], [0.002, 4.034, 7.601], [-3.913, 4.011, 7.625], [1.977, 2.777, 7.623], [3.899, 4.103, 7.713], [1.854, 8.129, 7.72], [-0.011, 9.536, 7.79], [-1.929, 8.132, 7.8], [2.048, 1.502, 9.552], [-1.874, 1.518, 9.551], [-3.979, 5.282, 9.557], [3.904, 5.576, 9.548], [-0.053, 5.262, 9.557], [1.836, 6.669, 9.568], [0.079, 0.218, 9.589], [-2.004, 6.561, 9.602], [-4.245, 4.308, 11.74], [2.314, 2.461, 11.741], [-1.739, 2.335, 11.786], [-0.18, 4.429, 11.789], [3.877, 5.315, 11.872], [-7.353, 5.386, 11.905], [1.841, 6.91, 11.91], [-2.261, 6.824, 11.923], [-0.977, 8.852, 12.631], [3.905, 7.684, 12.922], [4.282, 3.202, 12.94], [1.816, 4.555, 12.948], [-2.211, 4.711, 12.993], [1.47, 9.07, 13.008], [0.304, 2.042, 13.007], [5.865, 5.613, 13.109], [-0.134, 6.661, 13.232], [-4.775, 6.115, 13.308], [-0.041, 4.481, 14.786], [-1.772, 2.104, 14.798], [-6.842, 5.654, 14.823], [-4.266, 3.946, 14.843], [2.5, 2.718, 14.84], [1.795, 6.932, 14.845], [-2.623, 6.387, 14.868], [4.202, 5.052, 14.905], [-0.822, 8.641, 15.06], [-2.114, 4.163, 16.295], [0.385, 2.379, 16.32], [3.816, 7.22, 16.327], [2.104, 4.796, 16.31], [6.425, 5.392, 16.32], [-3.003, 8.389, 16.395], [1.303, 9.05, 16.397], [-0.402, 6.537, 16.414], [-4.721, 6.014, 16.422], [1.705, 6.914, 17.882], [-4.255, 3.89, 17.878], [-2.566, 6.288, 17.882], [4.268, 5.094, 17.858], [-1.726, 2.065, 17.852], [-0.005, 4.448, 17.882], [-0.86, 8.711, 17.903], [-6.861, 5.711, 17.875], [2.535, 2.687, 17.87], [3.846, 7.204, 19.364], [-2.145, 4.182, 19.365], [-0.442, 6.586, 19.383], [6.403, 5.4, 19.352], [0.414, 2.366, 19.402], [2.129, 4.787, 19.345], [1.278, 9.025, 19.397], [-4.721, 6.005, 19.387], [-3.011, 8.421, 19.408], [1.697, 6.901, 20.869], [-4.276, 3.898, 20.892], [-2.592, 6.294, 20.899], [4.279, 5.093, 20.885], [-1.713, 2.063, 20.883], [-0.006, 4.472, 20.898], [-0.865, 8.719, 20.881], [-6.847, 5.701, 20.915], [2.549, 2.67, 20.893]]}, "structure_relaxed_in_r2scan": {"lattice_angstrom": [[7.693, 5.44, 0.0], [-7.693, 5.44, 0.0], [3.33, -0.812, 40.48]], "species": ["Ir", "Ir", "Ir", "Ir", "Ir", "Ir", "Ir", "Ir", "Ir", "Ga", "Ga", "Ga", "Ga", "Ga", "Ga", "Ga", "Ga", "Ga", "Ir", "Ir", "Ir", "Ir", "Ir", "Ir", "Ir", "Si", "Si", "Si", "Si", "Si", "Si", "Si", "Si", "Si", "Ir", "Ir", "Si", "Si", "Si", "Si", "Si", "Si", "Si", "Si", "Si", "Si", "Si", "Si", "Si", "Si", "Si", "Si", "Si", "Si", "Si", "Si", "Si", "Si", "Si", "Si", "Si", "Si", "Si", "Si", "Si", "Si", "Si", "Si", "Si", "Si", "Si", "Si", "Si", "Si", "Si", "Si", "Si", "Si", "Si", "Si", "Si", "Si", "Si", "Si", "Si", "Si", "Si", "Si", "Si", "Si", "Si", "Si", "Si", "Si", "Si", "Si", "Si", "Si", "Si", "Si", "Si", "Si", "Si", "Si", "Si", "Si", "Si", "Si", "Si", "Si", "Si", "Si", "Si", "Si", "Si", "Si", "Si", "Si", "Si", "Si", "Si", "Si", "Si", "Si", "Si", "Si", "Si", "Si", "Si", "Si", "Si", "Si", "Si", "Si", "Si", "Si", "Si", "Si", "Si", "Si", "Si", "Ir", "Ir", "Ir", "Ir", "Ir", "Ir", "Ir", "Ir", "Ir", "Ga", "Ga", "Ga", "Ga", "Ga", "Ga", "Ga", "Ga", "Ga", "Ir", "Ir", "Ir", "Ir", "Ir", "Ir", "Ir", "Ir", "Ir", "Ga", "Ga", "Ga", "Ga", "Ga", "Ga", "Ga", "Ga", "Ga", "Ir", "Ir", "Ir", "Ir", "Ir", "Ir", "Ir", "Ir", "Ir", "Ga", "Ga", "Ga", "Ga", "Ga", "Ga", "Ga", "Ga", "Ga"], "cartesian_positions_angstrom": [[5.636, 4.409, -18.223], [0.491, 8.074, -18.244], [1.342, 3.812, -18.214], [-1.218, 5.648, -18.232], [-3.814, 7.465, -18.186], [3.053, 6.242, -18.196], [-5.487, 5.024, -18.185], [-2.961, 3.243, -18.22], [-0.408, 1.425, -18.131], [3.48, 4.174, -16.75], [-1.629, 7.629, -16.715], [-0.839, 3.571, -16.759], [2.608, 8.298, -16.738], [1.749, 1.614, -16.686], [0.074, 10.221, -16.678], [0.908, 5.926, -16.653], [-3.326, 5.402, -16.644], [5.08, 6.491, -16.587], [1.387, 3.71, -15.231], [5.656, 4.211, -15.237], [0.483, 8.062, -15.196], [-2.996, 3.291, -15.221], [-3.925, 7.428, -14.986], [-5.339, 4.904, -14.874], [-0.798, 1.479, -14.804], [-0.824, 3.831, -14.212], [3.504, 4.336, -14.14], [2.625, 8.036, -14.111], [0.984, 5.877, -13.974], [-1.713, 7.63, -13.97], [0.08, 10.301, -13.913], [1.564, 1.596, -13.846], [-3.274, 5.299, -13.694], [5.103, 7.151, -13.318], [-1.051, 5.632, -12.847], [3.024, 6.165, -12.681], [0.094, 9.519, -11.647], [-1.848, 8.193, -11.592], [3.736, 3.969, -11.606], [1.815, 2.577, -11.635], [2.111, 8.255, -11.55], [-3.742, 4.318, -11.481], [-0.039, 4.023, -11.376], [-1.994, 2.757, -11.297], [0.03, 10.841, -9.667], [1.974, 6.808, -9.668], [3.823, 5.361, -9.661], [1.888, 1.376, -9.611], [-1.884, 6.85, -9.627], [0.03, 5.47, -9.563], [5.75, 6.688, -9.55], [-3.832, 5.558, -9.544], [0.024, 9.514, -7.715], [-1.914, 2.698, -7.68], [1.953, 8.166, -7.713], [-3.822, 4.09, -7.695], [1.901, 2.728, -7.686], [-0.003, 4.095, -7.65], [-1.903, 8.18, -7.691], [3.835, 4.052, -7.693], [1.932, 6.804, -5.781], [-1.922, 6.806, -5.771], [-1.916, 1.353, -5.758], [1.927, 1.356, -5.771], [-3.84, 5.44, -5.768], [0.012, -0.005, -5.781], [0.001, 5.455, -5.747], [3.85, 5.438, -5.779], [-3.846, 4.08, -3.846], [0.0, 9.519, -3.846], [0.0, 4.08, -3.846], [3.846, 4.08, -3.846], [-1.923, 8.159, -3.846], [1.923, 2.72, -3.846], [1.923, 8.159, -3.846], [-1.923, 2.72, -3.846], [-1.923, 6.8, -1.923], [1.923, 1.36, -1.923], [1.923, 6.8, -1.923], [-1.923, 1.36, -1.923], [-7.693, 5.44, -1.923], [3.846, 5.44, -1.923], [-3.846, 5.44, -1.923], [0.0, 5.44, -1.923], [0.0, 9.519, 0.0], [3.846, 4.08, 0.0], [-3.846, 4.08, 0.0], [0.0, 4.08, 0.0], [1.923, 2.72, 0.0], [-1.923, 2.72, 0.0], [-1.923, 8.159, 0.0], [1.923, 8.159, 0.0], [1.923, 1.36, 1.923], [-1.923, 1.36, 1.923], [-1.923, 6.8, 1.923], [1.923, 6.8, 1.923], [3.846, 5.44, 1.923], [0.0, 5.44, 1.923], [-7.693, 5.44, 1.923], [-3.846, 5.44, 1.923], [3.846, 4.08, 3.846], [0.0, 4.08, 3.846], [0.0, 9.519, 3.846], [-3.846, 4.08, 3.846], [-1.923, 2.72, 3.846], [1.923, 8.159, 3.846], [1.923, 2.72, 3.846], [-1.923, 8.159, 3.846], [-1.914, 1.342, 5.746], [1.917, 6.79, 5.772], [1.932, 1.352, 5.757], [-1.917, 6.816, 5.801], [-0.001, 5.455, 5.743], [-3.845, 5.444, 5.755], [3.862, 5.445, 5.772], [0.002, -0.018, 5.8], [-1.921, 2.746, 7.615], [0.011, 4.035, 7.596], [-3.898, 4.002, 7.605], [1.991, 2.789, 7.613], [3.915, 4.11, 7.714], [1.866, 8.131, 7.709], [0.001, 9.534, 7.775], [-1.916, 8.138, 7.782], [2.045, 1.504, 9.532], [-1.852, 1.535, 9.59], [-3.971, 5.282, 9.522], [3.927, 5.578, 9.557], [-0.04, 5.271, 9.546], [1.861, 6.669, 9.554], [0.088, 0.208, 9.571], [-2.001, 6.565, 9.567], [-4.225, 4.325, 11.695], [2.301, 2.428, 11.719], [-1.648, 2.389, 11.827], [-0.195, 4.45, 11.777], [3.856, 5.322, 11.89], [-7.389, 5.308, 11.872], [1.908, 6.898, 11.896], [-2.21, 6.861, 11.875], [-0.951, 8.814, 12.593], [3.968, 7.709, 12.894], [4.282, 3.169, 12.908], [1.815, 4.479, 12.932], [-2.245, 4.752, 12.979], [1.533, 9.051, 12.963], [0.376, 1.928, 13.059], [5.867, 5.594, 13.092], [-0.085, 6.591, 13.13], [-4.748, 6.101, 13.278], [-0.099, 4.497, 14.681], [-1.766, 2.141, 14.696], [-6.854, 5.595, 14.759], [-4.275, 3.979, 14.74], [2.461, 2.717, 14.738], [1.778, 6.972, 14.752], [-2.647, 6.484, 14.762], [4.158, 5.069, 14.821], [-0.901, 8.76, 14.946], [-2.172, 4.227, 16.215], [0.37, 2.392, 16.224], [3.803, 7.255, 16.239], [2.065, 4.83, 16.219], [6.349, 5.448, 16.304], [-3.049, 8.432, 16.351], [1.269, 9.049, 16.32], [-0.459, 6.621, 16.295], [-4.751, 6.039, 16.342], [1.672, 6.932, 17.764], [-4.295, 3.923, 17.772], [-2.59, 6.327, 17.778], [4.218, 5.135, 17.769], [-1.757, 2.125, 17.738], [-0.045, 4.503, 17.736], [-0.892, 8.752, 17.794], [-6.897, 5.729, 17.77], [2.498, 2.717, 17.765], [3.817, 7.249, 19.262], [-2.168, 4.228, 19.26], [-0.466, 6.632, 19.298], [6.366, 5.432, 19.29], [0.378, 2.402, 19.258], [2.084, 4.825, 19.242], [1.25, 9.053, 19.294], [-4.752, 6.037, 19.312], [-3.033, 8.45, 19.308], [1.672, 6.943, 20.772], [-4.299, 3.936, 20.793], [-2.62, 6.33, 20.802], [4.238, 5.124, 20.783], [-1.749, 2.104, 20.761], [-0.035, 4.529, 20.784], [-0.887, 8.756, 20.778], [-6.88, 5.726, 20.809], [2.519, 2.708, 20.773]]}}], "notes_on_the_results": {"notes": ["in all of its cells the two crystals have mixed, so the interface isn't abrupt: the barrier there is that of the mixed layer found, and not of the contact's own crystal and face, and the interface energy includes the heat of that reaction, as far as this thin cell and short search let it go", "the search could add or remove atoms at the chemical potentials given, as if from a reservoir, and the interface energy includes what that gained; had the two crystals been their only source, with pure elements left over, the same cells would give 0.23 J/m², or less if those elements reacted in turn"]}, "run_times": ["structure search with the learned potential PET-MAD, 6 runs (92 to 250 atoms): 287 to 966 s each on 16 vCPUs (AMD EPYC, Intel Xeon).", "r²SCAN relaxation in our DFT code, 2 runs (189 to 195 atoms): 316 to 404 s each on 16 vCPUs (AMD EPYC).", "r²SCAN single point in our DFT code (189 atoms): 1,308 s on 16 vCPUs (Intel Xeon).", "r²SCAN relaxation in our DFT code (250 atoms): 645 s on 60 vCPUs (Intel Xeon).", "r²SCAN single point in our DFT code, 2 runs (195 to 250 atoms): 168 to 222 s each on 60 vCPUs (AMD EPYC, Intel Xeon)."]}